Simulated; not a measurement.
{"formula": "KTaS5", "space_group": "P2_1/c", "property": "band gap under pressure", "method": {"name": "r²SCAN, from cells of slightly less and more volume with the shape and atoms relaxed, at 0 K", "program": "dft", "known_error": "In our tests of r²SCAN on nine mostly stiff crystals without moments, the gap's dE/d ln V was on average 1.0 eV from the measured one and its dE/dP 7 meV per GPa, though a soft crystal's error per GPa can be many times that."}, "notes": ["The slopes leave out spin–orbit coupling, which can change them.", "The remaining notes are on the crystal's structure and ground state.", "The gap in r²SCAN is typically 20 to 30% too narrow, by our tests."], "caution": "Some of these results are doubtful; see the notes after them.", "structure": {"cell": {"a": 15.388, "b": 6.466, "c": 15.615, "beta": 120.47}, "sites": [["K", "4e", 0.1493, 0.1392, 0.0852], ["K", "4e", 0.3496, 0.6371, 0.9323], ["Ta", "4e", 0.0362, 0.0659, 0.7444], ["Ta", "4e", 0.4649, 0.5815, 0.7084], ["S", "4e", 0.0402, 0.6508, 0.3775], ["S", "4e", 0.0572, 0.5966, 0.1094], ["S", "4e", 0.1112, 0.7308, 0.7378], ["S", "4e", 0.1237, 0.1622, 0.3751], ["S", "4e", 0.2046, 0.2167, 0.8128], ["S", "4e", 0.297, 0.7385, 0.6056], ["S", "4e", 0.3754, 0.6464, 0.2496], ["S", "4e", 0.3885, 0.2471, 0.6263], ["S", "4e", 0.4453, 0.083, 0.0538], ["S", "4e", 0.4594, 0.1342, 0.3372]], "relaxed_in": "r²SCAN", "starting_structure": "a measured one from the Crystallography Open Database"}, "values": {"gap_slope_with_pressure_meV_per_GPa": -58.3, "gap_slope_with_log_volume_eV": 1.02, "least_direct_gap_slope_with_log_volume_eV": 0.55, "hydrostatic_bulk_modulus_GPa": 17.5}, "ground_state": {"method": "r²SCAN", "program": "dft", "energy_above_hull_meV_per_atom": 0, "band_gap_eV": 1.79, "band_gap_with_spin_orbit_eV": 1.78, "magnetic_order": "none"}, "notes_on_the_results": {"notes": ["With 2% less and more volume (steps of 0.02 in ln V), and the shape and atoms relaxed, the pressure changes by +0.38 and −0.32 GPa, which is a bulk modulus of 17.5 GPa. Each 1% of volume changes a by 0.61%, b by 0.13% and c by 0.22%, and the angles too.", "The r²SCAN gap changes by −20 meV when squeezed and by +20 meV when stretched, so dE/d ln V is 1.02 eV and dE/dP is −58.3 meV per GPa.", "The least direct gap changes by −12 meV when squeezed and by +10 meV when stretched, so its dE/d ln V is 0.55 eV and its dE/dP is −31.5 meV per GPa.", "A slope of under 1 eV in the volume is within the method's error, so even its sign is unsure."]}, "run_times": {"this_property": ["r²SCAN relaxation in a fixed cell, 9 runs (56 atoms, 32 k-points): from 59 s (4 steps) to 5.0 min (7 steps) on 16 vCPUs (Intel Xeon), summing to 18 min.", "r²SCAN single point with band energies, 3 runs (56 atoms, 12 k-points, bands at 21 k-points): 35 to 55 s each on 16 vCPUs (Intel Xeon), summing to 2.2 min.", "Together these used 5.3 vCPU-hours."]}}